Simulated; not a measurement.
{"series": "Capture at the levels of Rh_i in 4H-SiC", "what_changes": "the charge", "about": "These values are gathered from the members' own records, and the series may have further members that aren't given here. A pair of members is compared in the methods that have both. The methods disagree on it if two put it in opposite orders, each by more than any stated margin, and it's otherwise too close to tell if one is within that margin. Signs are counted likewise. A percentage is null where the mean size is within the margin. Agreement between methods doesn't show that they're right.", "quantities": [{"quantity": "the level above the valence band, in eV", "methods_and_checks": ["DFT, in supercells of 120 to 224 sites, with the screened hybrid HSE06, r²SCAN with 1/ε∞ of exact exchange (DD-r²SCAN), the middle-range hybrid HISS and plain r²SCAN. Each has its own band edges and its own curves, along the line between the two charges' minima. A small v is a vacancy. HSE06's levels passed their lab check, missing 55 measured ones, mostly in Si, Ge and GaN, by 0.13 eV on average (10% of the gap), while HISS's and r²SCAN's failed it. HSE06's differences within a host missed by 0.14 eV, nearly their own mean size, its only three in oxides were about 0.4 eV too shallow, and no gate oxide or silicon nitride was checked."], "members": [{"member": "(+3/+2)", "HSE06": 0.62, "DD-r²SCAN": 0.71, "HISS": 0.77, "r²SCAN": 0.32}, {"member": "(+2/+1)", "note": "Its own record has further notes.", "HSE06": 1.12, "DD-r²SCAN": 1.18, "HISS": 1.32, "r²SCAN": 0.77}, {"member": "(0/-1)", "note": "Its own record has further notes.", "HSE06": 1.65, "DD-r²SCAN": 1.84, "HISS": 2.03, "r²SCAN": 1.34}], "agreement": {"margin": 0.03, "all methods": {"on_each_member's_sign": {"agree": 3, "disagree": 0}, "on_each_pair's_order": {"agree": 3, "disagree": 0}}, "DD-r²SCAN against HSE06": {"on_each_member's_sign": {"agree": 3, "disagree": 0}, "on_each_pair's_order": {"agree": 3, "disagree": 0}, "mean_difference": 0.113, "mean_absolute_difference_as_percent_of_the_mean_size": 10.0, "mean_absolute_difference_in_changes_between_members_as_percent_of_their_mean_size": 12.6}, "HISS against HSE06": {"on_each_member's_sign": {"agree": 3, "disagree": 0}, "on_each_pair's_order": {"agree": 3, "disagree": 0}, "mean_difference": 0.243, "mean_absolute_difference_as_percent_of_the_mean_size": 21.5, "mean_absolute_difference_in_changes_between_members_as_percent_of_their_mean_size": 22.3}, "r²SCAN against HSE06": {"on_each_member's_sign": {"agree": 3, "disagree": 0}, "on_each_pair's_order": {"agree": 3, "disagree": 0}, "mean_difference": -0.32, "mean_absolute_difference_as_percent_of_the_mean_size": 28.3, "mean_absolute_difference_in_changes_between_members_as_percent_of_their_mean_size": 4.9}}}, {"quantity": "the mean of the two charges' relaxation energies, in eV", "methods_and_checks": ["DFT, in supercells of 120 to 224 sites, with the screened hybrid HSE06, r²SCAN with 1/ε∞ of exact exchange (DD-r²SCAN), the middle-range hybrid HISS and plain r²SCAN. Each has its own band edges and its own curves, along the line between the two charges' minima. A small v is a vacancy. These missed their lab check: 20 in HSE06, mostly in GaN, were too large by 0.17 eV on average (53% of their mean), as an offset and not a factor, though changes within a host were good to 28%."], "members": [{"member": "(+3/+2)", "HSE06": 0.42, "DD-r²SCAN": 0.43, "HISS": 0.48, "r²SCAN": 0.37}, {"member": "(+2/+1)", "note": "Its own record has further notes.", "HSE06": 0.44, "DD-r²SCAN": 0.44, "HISS": 0.49, "r²SCAN": 0.39}, {"member": "(0/-1)", "note": "Its own record has further notes.", "HSE06": 0.67, "DD-r²SCAN": 0.7, "HISS": 0.75, "r²SCAN": 0.62}], "agreement": {"margin": 0.03, "all methods": {"on_each_member's_sign": {"agree": 3, "disagree": 0}, "on_each_pair's_order": {"disagree": 0}}, "DD-r²SCAN against HSE06": {"on_each_member's_sign": {"agree": 3, "disagree": 0}, "on_each_pair's_order": {"disagree": 0}, "mean_difference": 0.0133, "mean_absolute_difference_as_percent_of_the_mean_size": 2.6, "mean_absolute_difference_in_changes_between_members_as_percent_of_their_mean_size": 12.0}, "HISS against HSE06": {"on_each_member's_sign": {"agree": 3, "disagree": 0}, "on_each_pair's_order": {"disagree": 0}, "mean_difference": 0.0633, "mean_absolute_difference_as_percent_of_the_mean_size": 12.4, "mean_absolute_difference_in_changes_between_members_as_percent_of_their_mean_size": 12.0}, "r²SCAN against HSE06": {"on_each_member's_sign": {"agree": 3, "disagree": 0}, "on_each_pair's_order": {"disagree": 0}, "mean_difference": -0.05, "mean_absolute_difference_as_percent_of_the_mean_size": 9.8, "mean_absolute_difference_in_changes_between_members_as_percent_of_their_mean_size": 0.0}}}, {"quantity": "the classical barrier to capturing a hole, in eV, where the level is in the gap and the curves give one under 2.5", "methods_and_checks": ["DFT, in supercells of 120 to 224 sites, with the screened hybrid HSE06, r²SCAN with 1/ε∞ of exact exchange (DD-r²SCAN), the middle-range hybrid HISS and plain r²SCAN. Each has its own band edges and its own curves, along the line between the two charges' minima. A small v is a vacancy. These missed their lab check: half of 16 in HSE06 were 0.12 to 2.3 eV where the measured activation energy is under 0.09, so a high one doesn't show that the real capture is slow."], "members": [{"member": "(+3/+2)", "HSE06": 0.02, "DD-r²SCAN": 0.04, "HISS": 0.04, "r²SCAN": 0.0}, {"member": "(+2/+1)", "note": "Its own record has further notes. HSE06's, DD-r²SCAN's, HISS's and r²SCAN's rest on an extended curve.", "r²SCAN": 0.08}, {"member": "(0/-1)", "note": "Its own record has further notes. HSE06's, DD-r²SCAN's, HISS's and r²SCAN's rest on an extended curve."}]}]}